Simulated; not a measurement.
{"formula": "La8PdAs3Te4", "space_group": "R-3m", "property": "relaxed structure and formation energy", "method": {"name": "r²SCAN+rVV10", "program": "dft", "known_error": "On compounds with a large volume per atom in our tests, it missed measured formation enthalpies by 0.06 eV per atom and volumes by 1.7% on average. Its competing phases and elements may have used any of our builds. Put on one zero, their energies agreed within 0.13 meV per atom in nine of ten, but about one magnetic run in fifty ended in another state."}, "notes": ["A learned potential took the relaxation's first steps, and DFT finished it. No distortion of lower symmetry was looked for, except any that an order of spins or orbitals brings, so the crystal may be unstable against one.", "The values with spin–orbit coupling rest on a further run, with no atom moved and the spins started along c. All the others leave it out.", "The hull is built from a list of measured and predicted phases of these elements, in the same method. Most of those were relaxed by a learned potential and then loosely by DFT, which in a few left the potential's cell as it was.", "In our tests the cohesive energies of 22 transition metals missed by 0.4 eV per atom on average, and a compound carries its elements' errors in proportion.", "The states at the Fermi level are averaged over about 0.1 eV.", "A label such as La1 counts that element's sites, in the structure's order.", "Our list of phases has no other structure of this formula, so none was compared."], "caution": "Some of these results are doubtful; see the notes after them.", "structure": {"cell": {"a": 8.87, "c": 22.16}, "sites": [["La", "6c", 0, 0, 0.2585], ["La", "18h", 0.1677, 0.8323, 0.5922], ["Pd", "3a", 0, 0, 0], ["As", "9e", 0.5, 0, 0], ["Te", "3b", 0, 0, 0.5], ["Te", "9d", 0.5, 0, 0.5]], "relaxed_in": "r²SCAN+rVV10", "before_relaxation": {"source": "a calculated one from the Alexandria database", "space_group": "R-3m", "cell": {"a": 8.894, "c": 22.206}, "sites": [["La", "6c", 0, 0, 0.2587], ["La", "18h", 0.1661, 0.8339, 0.5913], ["Pd", "3a", 0, 0, 0], ["As", "9e", 0.5, 0, 0], ["Te", "3b", 0, 0, 0.5], ["Te", "9d", 0.5, 0, 0.5]]}}, "values": {"formation_energy_eV_per_atom": -1.723, "energy_above_hull_meV_per_atom": 40, "cohesive_energy_eV_per_atom": 5.32, "band_gap_eV": 0.0, "states_at_fermi_level_per_eV_per_atom": 0.48, "unenhanced_sommerfeld_coefficient_mJ_per_K2_per_mol_of_atoms": 1.14, "density_g_per_cm3": 6.44, "volume_Å3_per_atom": 31.46, "magnetic_order": "ferromagnetic", "kind_of_order_is_decided_in_this_method": false, "net_moment_μB_per_formula_unit": 1.77, "formation_energy_with_spin_orbit_eV_per_atom": -1.721, "band_gap_with_spin_orbit_eV": 0.0, "states_at_fermi_level_with_spin_orbit_per_eV_per_atom": 0.47, "dimensions_of_bonding": 3, "is_polar": false, "nearest_neighbours_Å": {"La–Pd": 3.03, "La–As": 3.05, "La–Te": 3.27}, "neighbours": {"La1": "3 As at 3.05 Å and 3 Te at 3.27 Å [LaAs₃Te₃ octahedron, angles 85 to 93°]", "La2": "1 Pd at 3.03 Å, 2 As at 3.05 Å and 3 Te (2 at 3.27 and 1 at 3.29 Å)", "Pd": "6 La at 3.03 Å [octahedron, angles 87 to 93°]", "As": "6 La at 3.05 Å", "Te1": "6 La at 3.29 Å", "Te2": "6 La at 3.27 Å"}, "lowest_mixture_of_other_formulas": [{"formula": "La2AsTe", "space_group": "R-3m", "share_of_atoms": 0.5, "formation_energy_eV_per_atom": -1.906, "structure_is_from": "Alexandria"}, {"formula": "La3AsTe2", "space_group": "C2/m", "share_of_atoms": 0.375, "formation_energy_eV_per_atom": -1.887, "structure_is_from": "Alexandria"}, {"formula": "LaPd", "space_group": "Cmcm", "share_of_atoms": 0.125, "formation_energy_eV_per_atom": -0.822, "structure_is_from": "the Materials Project"}], "energy_above_that_mixture_meV_per_atom": 40}, "notes_on_the_results": {"notes": ["Through its 3 As and 3 Te, La1 shares edges with 12 La, and corners with 6 La (La–As/Te–La 180°). Through its 2 As and 3 Te, La2 shares edges with 8 La, and corners with 9 La (La–As/Te–La 85 to 180°). That count leaves out Pd.", "The formation energy is relative to double hcp La, fcc Pd (ferromagnetic in r²SCAN+rVV10, unlike the real metal; the moments lower that metal by about 10 meV per Pd atom), grey As and trigonal Te.", "The magnetic order is undecided, since the lowest states are too close to rank with confidence. DFT often gives a metal weak moments that the real one lacks, so this one's may not be real."]}, "run_times": {"relaxation_and_ground_state": ["The learned potential PET-MAD, first guess at the structure, which DFT may not use (16 atoms): 13 s on 4 vCPUs (Intel Xeon).", "r²SCAN+rVV10 single point, 2 runs (16 atoms): 20 s (4×4×4 k-mesh, light settings) and 27 s (25 k-points, spin-polarised) on 4 vCPUs (Intel Xeon).", "r²SCAN+rVV10 single point, 9 runs: from 12 s (16 atoms, 4×4×4 k-mesh, spin-polarised, light settings) to 93 s (16 atoms, 432 k-points, spin-polarised) on 16 vCPUs, summing to 6.7 min.", "r²SCAN+rVV10 relaxation, 2 runs (16 atoms, 108 k-points): 14 s (4 steps) and 36 s (spin-polarised, 3 steps) on 16 vCPUs.", "r²SCAN+rVV10 single point with band energies (16 atoms, 432 k-points, bands at 60 k-points, spin-polarised): 3.4 min on 16 vCPUs (Intel Xeon).", "r²SCAN+rVV10 single point with density of states (16 atoms, 50 k-points, 400-point k-mesh for the density of states, spin-polarised): 43 s on 16 vCPUs (Intel Xeon).", "r²SCAN+rVV10+SOC single point with density of states (16 atoms, 50 k-points, 400-point k-mesh for the density of states): 6.0 min on 16 vCPUs (Intel Xeon).", "Together these used 4.8 vCPU-hours."]}}